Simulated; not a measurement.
{"material": "amorphous Sc₀.₉Al₀.₁O₁.₅ on monolayer MoS₂", "family": "amorphous insulators on monolayer channels", "design": {"channel": "MoS2", "host": "Sc", "guest": "Al", "share": 0.1, "nitrogen": 0}, "what": "one periodic stack of amorphous Sc₀.₉Al₀.₁O₁.₅ and monolayer MoS₂, with two interfaces", "formula": "Al5Mo12Sc43H8O76S24", "method": "A stack is periodic, with one perfect trigonal prismatic sheet of 12 formula units between the two faces of a film of the insulator. The film was melted and quenched alone by the learned potential PET-MAD, with every mass set to 25 u, and four hydrogens on each face, which extra anions balance (two H₂O in an oxide). Restraints kept it within 21 Å, the anions apart, and each hydrogen on an anion near its face. That potential, with D3's dispersion, laid the sheet on the film and set the stack's height. Then r²SCAN+rVV10 relaxed its atoms for up to about eight steps at Γ, and r²SCAN at one other k-point lined up the sheet and the film's middle by the potentials at their atoms. The insulator's edges are medians over 6 cells of the glass alone, which PET-MAD quenched and r²SCAN relaxed. They are from PBE0 with 1/ε∞ of exact exchange, in one snapshot of PET-MAD's zero-point and 300 K vibrations. The sheet is cut from the 2H crystal, as r²SCAN+rVV10 relaxes that. Its edges are the free sheet's in HSE06, each moved as spin–orbit coupling moves r²SCAN's. The code is our DFT code, but for the crystal, the spin–orbit shifts and the glass's ε∞, which are VASP's.", "check_against_measurements": {"summary": "This method failed its check, against 20 barriers for holes by photoemission on MoS₂ and WS₂ of one or more layers. A change of insulator was 1.31 eV off (root mean square), where 0.5 was allowed and predicting no change gives 1.28. The values were 1.0 eV off, and the worst, one each of TiO₂ and ZnO, 2.5 eV. Three changes of channel on silica were 0.95 eV off, against 0.57. Six conduction edges by internal photoemission were from 0.4 eV too low to 1.4 eV too high. These figures are from before hydrogen was tethered to the anions in the melt. The channel's gap, which the barrier for electrons subtracts, is unchecked, as are the density, the permittivity and the bonds.", "properties": {}}, "caveats": ["The barriers rest on the dipoles of the film's faces, which the potential and the assumed amount of hydrogen set, and the standard errors leave that out. The potential feels no long-range field, and nothing keeps a film unpolarised. So a stack's barriers are for the film's middle, between faces whose own can differ by 2 eV. An insulator that is grown on a sheet may meet it quite differently, and its screening of the sheet's gap isn't included.", "A stack has a gap if r²SCAN gives it over 0.3 eV at its one k-point. The others are averaged in, and the mean is unsound if they are the majority.", "By our own rule, a cell is partly crystallised if its cations' strongest Bragg peak is over half a perfect crystal's. Glassy ones have 0.15 to 0.4 of it, and some lie between.", "The hybrid's gaps of these glasses can miss those of real films by about 2 eV either way. Silica's is 9.9 eV against a measured 8.9 (Afanas'ev and Stesmans, 2000).", "The quick quench leaves defects in some films, such as molecules of water, or silicon with under four anions."], "this_stack": {"electron_barrier_ev": 2.594, "hole_barrier_ev": 1.279, "r2scan_gap_at_one_k_point_ev": 2.066}, "mean_of_all_stacks": {"electron_barrier_ev": 2.825, "hole_barrier_ev": 1.046, "percent_with_a_gap": 100.0}, "partly_crystallised": false, "strongest_bragg_peak_of_the_cations": 0.287, "closest_pair_across_without_hydrogen": {"atoms": "S–O", "angstrom": 2.82}, "hydrogens_on_no_anion": 0, "quench_ps": 14.1, "structure_from_learned_potential": {"lattice_angstrom": [[11.0, 0.0, 0.0], [-5.5, 9.526, 0.0], [0.0, 0.0, 22.755]], "sites_fractional": [["Mo", 0.1437, 0.6483, 0.0766], ["S", 0.812, 0.3175, 0.0065], ["S", 0.8106, 0.3191, 0.1414], ["Mo", 0.3124, 0.9838, 0.0779], ["S", 0.9797, 0.652, 0.0077], ["S", 0.9769, 0.6479, 0.1448], ["Mo", 0.1455, 0.1517, 0.0778], ["S", 0.8133, 0.8164, 0.0082], ["S", 0.8108, 0.8169, 0.1453], ["Mo", 0.3131, 0.4827, 0.0761], ["S", 0.98, 0.1487, 0.0077], ["S", 0.977, 0.1491, 0.1446], ["Mo", 0.4795, 0.8162, 0.0767], ["S", 0.1467, 0.4837, 0.0075], ["S", 0.1451, 0.4807, 0.1438], ["Mo", 0.4784, 0.3183, 0.0762], ["S", 0.1446, 0.9835, 0.0122], ["S", 0.1446, 0.9834, 0.1461], ["Mo", 0.6459, 0.6507, 0.0763], ["S", 0.3113, 0.316, 0.0081], ["S", 0.3131, 0.3181, 0.1453], ["Mo", 0.8127, 0.9826, 0.0761], ["S", 0.4791, 0.6503, 0.008], ["S", 0.4791, 0.6499, 0.1448], ["Mo", 0.6449, 0.1498, 0.0748], ["S", 0.3117, 0.817, 0.0089], ["S", 0.3103, 0.8136, 0.1451], ["Mo", 0.8114, 0.4853, 0.0749], ["S", 0.4762, 0.1496, 0.0079], ["S", 0.4811, 0.1536, 0.1437], ["Mo", 0.9765, 0.815, 0.0777], ["S", 0.6441, 0.4844, 0.0072], ["S", 0.6459, 0.4847, 0.1444], ["Mo", 0.9786, 0.3153, 0.0752], ["S", 0.6452, 0.9818, 0.0075], ["S", 0.647, 0.9853, 0.144], ["Sc", 0.2967, 0.7262, 0.3832], ["Sc", 0.5548, 0.1274, 0.3308], ["Sc", 0.8402, 0.6845, 0.7803], ["Sc", 0.2481, 0.2844, 0.5843], ["O", 0.0259, 0.6545, 0.6162], ["O", 0.6021, 0.9387, 0.7705], ["O", 0.1728, 0.9945, 0.8827], ["O", 0.3248, 0.3182, 0.4028], ["Sc", 0.8638, 0.5258, 0.6681], ["Sc", 0.8009, 0.091, 0.7689], ["Sc", 0.5755, 0.7513, 0.7978], ["Sc", 0.4785, 0.9822, 0.4627], ["O", 0.2335, 0.6973, 0.7282], ["Sc", 0.5396, 0.6368, 0.6343], ["O", 0.454, 0.9746, 0.2554], ["O", 0.9524, 0.0676, 0.4963], ["O", 0.6415, 0.3077, 0.2755], ["Sc", 0.4118, 0.8219, 0.5917], ["Sc", 0.9941, 0.9668, 0.6942], ["O", 0.0081, 0.2225, 0.3945], ["O", 0.3653, 0.1335, 0.3154], ["O", 0.5441, 0.9458, 0.6541], ["O", 0.7304, 0.5963, 0.6275], ["Sc", 0.2015, 0.5151, 0.5541], ["O", 0.299, 0.1843, 0.5147], ["O", 0.4708, 0.7283, 0.4153], ["Sc", 0.95, 0.8985, 0.4529], ["O", 0.8883, 0.9017, 0.6184], ["O", 0.2889, 0.3404, 0.7075], ["O", 0.4817, 0.6221, 0.7195], ["Sc", 0.6172, 0.1297, 0.6176], ["O", 0.945, 0.8053, 0.8525], ["O", 0.1266, 0.3636, 0.6206], ["O", 0.3139, 0.888, 0.8079], ["O", 0.8235, 0.4945, 0.7592], ["Sc", 0.6108, 0.8602, 0.3453], ["O", 0.5426, 0.5549, 0.4639], ["Sc", 0.6059, 0.7616, 0.4808], ["O", 0.7633, 0.8859, 0.4121], ["O", 0.1867, 0.1001, 0.6301], ["O", 0.8483, 0.2293, 0.2544], ["O", 0.8035, 0.2587, 0.8079], ["O", 0.468, 0.9337, 0.3691], ["O", 0.6508, 0.9729, 0.4897], ["Sc", 0.2652, 0.9894, 0.3785], ["O", 0.8215, 0.2826, 0.4511], ["Sc", 0.1521, 0.236, 0.7805], ["O", 0.0846, 0.8709, 0.5261], ["O", 0.2885, 0.7125, 0.5226], ["Sc", 0.7971, 0.9714, 0.5622], ["O", 0.4008, 0.7213, 0.2982], ["Sc", 0.2349, 0.5008, 0.6976], ["Sc", 0.6298, 0.4833, 0.3025], ["O", 0.8335, 0.8718, 0.7624], ["O", 0.2338, 0.5093, 0.371], ["O", 0.5886, 0.7868, 0.5721], ["Sc", 0.0063, 0.6343, 0.3204], ["O", 0.3478, 0.2739, 0.812], ["Al", 0.8146, 0.7721, 0.3322], ["O", 0.1202, 0.0363, 0.4025], ["O", 0.8931, 0.7354, 0.3952], ["O", 0.4142, 0.4439, 0.2962], ["O", 0.7284, 0.0835, 0.3506], ["O", 0.6193, 0.4357, 0.3859], ["O", 0.0868, 0.6111, 0.8412], ["O", 0.9623, 0.1396, 0.7085], ["Sc", 0.9224, 0.1353, 0.3079], ["Sc", 0.9282, 0.264, 0.6533], ["Sc", 0.4439, 0.537, 0.3849], ["O", 0.1447, 0.4155, 0.7802], ["O", 0.4632, 0.1925, 0.6203], ["Sc", 0.4359, 0.9246, 0.7291], ["O", 0.0404, 0.4822, 0.5047], ["Sc", 0.2759, 0.2499, 0.3187], ["Sc", 0.1488, 0.2096, 0.4539], ["O", 0.4764, 0.1415, 0.4202], ["Sc", 0.2388, 0.4991, 0.2835], ["O", 0.6278, 0.6715, 0.3364], ["O", 0.9925, 0.7609, 0.7108], ["O", 0.1272, 0.2792, 0.2804], ["Sc", 0.8323, 0.3905, 0.5221], ["O", 0.7662, 0.3636, 0.6096], ["O", 0.39, 0.6762, 0.8286], ["Sc", 0.3501, 0.1899, 0.6931], ["O", 0.9297, 0.426, 0.3344], ["Sc", 0.1076, 0.7024, 0.4903], ["O", 0.2149, 0.3701, 0.5101], ["Al", 0.892, 0.9316, 0.8372], ["O", 0.4411, 0.4469, 0.5978], ["Al", 0.1363, 0.7499, 0.6778], ["Al", 0.2592, 0.71, 0.809], ["O", 0.9703, 0.1105, 0.8272], ["Sc", 0.471, 0.3044, 0.4549], ["Sc", 0.5917, 0.396, 0.5974], ["Sc", 0.6595, 0.279, 0.7547], ["O", 0.3372, 0.6261, 0.6259], ["O", 0.0005, 0.4526, 0.6956], ["O", 0.4544, 0.0093, 0.5488], ["Sc", 0.018, 0.4142, 0.4127], ["O", 0.4562, 0.1148, 0.7475], ["O", 0.1497, 0.6189, 0.2591], ["O", 0.7898, 0.7692, 0.5095], ["O", 0.7235, 0.8717, 0.8682], ["O", 0.7344, 0.1947, 0.6993], ["O", 0.8041, 0.1481, 0.5861], ["O", 0.28, 0.8918, 0.6448], ["O", 0.2034, 0.824, 0.3217], ["Sc", 0.2748, 0.0219, 0.5712], ["O", 0.1689, 0.0565, 0.7489], ["O", 0.6424, 0.6024, 0.8056], ["O", 0.8423, 0.9287, 0.2993], ["O", 0.5598, 0.373, 0.7102], ["Al", 0.3054, 0.7966, 0.2657], ["Sc", 0.7368, 0.5787, 0.4514], ["Sc", 0.9744, 0.4359, 0.7857], ["O", 0.0805, 0.624, 0.4049], ["O", 0.8879, 0.596, 0.5069], ["Sc", 0.8134, 0.0969, 0.435], ["Sc", 0.4741, 0.4512, 0.7637], ["O", 0.2704, 0.8657, 0.4433], ["O", 0.835, 0.6428, 0.2888], ["O", 0.6358, 0.3827, 0.5107], ["Sc", 0.9036, 0.7427, 0.5753], ["Sc", 0.2969, 0.0604, 0.8132], ["H", 0.7177, 0.3094, 0.2532], ["H", 0.4468, 0.0328, 0.2254], ["H", 0.9153, 0.2833, 0.2245], ["H", 0.8871, 0.3515, 0.3038], ["H", 0.1786, 0.0165, 0.9239], ["H", 0.7017, 0.894, 0.906], ["H", 0.0472, 0.8708, 0.8687], ["H", 0.055, 0.664, 0.8637]]}, "structure_after_r2scan": {"lattice_angstrom": [[11.0, 0.0, 0.0], [-5.5, 9.526, 0.0], [0.0, 0.0, 22.755]], "sites_fractional": [["Mo", 0.0839, 0.601, 0.0664], ["S", 0.7512, 0.2688, 0.9975], ["S", 0.7492, 0.2676, 0.1346], ["Mo", 0.2513, 0.9361, 0.0668], ["S", 0.9175, 0.6027, 0.9984], ["S", 0.9175, 0.5992, 0.1361], ["Mo", 0.0839, 0.1014, 0.0676], ["S", 0.7516, 0.7669, 0.9993], ["S", 0.7495, 0.7679, 0.1369], ["Mo", 0.2507, 0.4349, 0.0665], ["S", 0.9176, 0.1006, 0.9982], ["S", 0.9172, 0.1013, 0.1357], ["Mo", 0.4182, 0.7685, 0.0662], ["S", 0.0839, 0.4344, 0.9978], ["S", 0.084, 0.4346, 0.1351], ["Mo", 0.4181, 0.2692, 0.0658], ["S", 0.0801, 0.9318, 0.0008], ["S", 0.0851, 0.9355, 0.1369], ["Mo", 0.584, 0.6017, 0.0675], ["S", 0.2496, 0.2677, 0.9979], ["S", 0.2524, 0.2689, 0.1353], ["Mo", 0.7511, 0.9342, 0.0671], ["S", 0.4182, 0.6014, 0.998], ["S", 0.4163, 0.6017, 0.1358], ["Mo", 0.584, 0.1017, 0.0661], ["S", 0.2508, 0.7691, 0.9977], ["S", 0.2507, 0.7683, 0.1338], ["Mo", 0.7507, 0.4349, 0.0665], ["S", 0.4177, 0.1016, 0.9974], ["S", 0.4186, 0.1047, 0.1342], ["Mo", 0.9163, 0.7668, 0.0689], ["S", 0.5851, 0.4369, 0.9978], ["S", 0.5841, 0.4345, 0.1356], ["Mo", 0.9169, 0.2675, 0.0666], ["S", 0.5855, 0.9349, 0.9976], ["S", 0.5845, 0.9356, 0.1351], ["Sc", 0.3086, 0.7349, 0.3841], ["Sc", 0.5892, 0.1682, 0.3479], ["Sc", 0.8657, 0.702, 0.7855], ["Sc", 0.2663, 0.2988, 0.5883], ["O", 0.0449, 0.6715, 0.6191], ["O", 0.6214, 0.9532, 0.7721], ["O", 0.2041, 0.0271, 0.8896], ["O", 0.3429, 0.3316, 0.4065], ["Sc", 0.8829, 0.5437, 0.6718], ["Sc", 0.8197, 0.1065, 0.7706], ["Sc", 0.594, 0.7663, 0.8002], ["Sc", 0.4892, 0.9811, 0.4672], ["O", 0.2524, 0.7129, 0.7318], ["Sc", 0.561, 0.6524, 0.6367], ["O", 0.4159, 0.9506, 0.2348], ["O", 0.9691, 0.0776, 0.4975], ["O", 0.6588, 0.3163, 0.2784], ["Sc", 0.4312, 0.8351, 0.5952], ["Sc", 0.015, 0.9841, 0.6961], ["O", 0.0242, 0.2329, 0.3969], ["O", 0.3912, 0.1464, 0.3188], ["O", 0.5639, 0.961, 0.6567], ["O", 0.7488, 0.6127, 0.6303], ["Sc", 0.2213, 0.5293, 0.5567], ["O", 0.3141, 0.1969, 0.5182], ["O", 0.4873, 0.7489, 0.4175], ["Sc", 0.964, 0.9104, 0.4511], ["O", 0.9079, 0.9159, 0.6199], ["O", 0.3095, 0.3554, 0.7094], ["O", 0.5012, 0.6369, 0.7223], ["Sc", 0.6352, 0.1439, 0.6198], ["O", 0.966, 0.828, 0.8591], ["O", 0.1464, 0.3797, 0.6237], ["O", 0.3322, 0.9053, 0.8117], ["O", 0.8421, 0.5095, 0.7626], ["Sc", 0.624, 0.8752, 0.3461], ["O", 0.5616, 0.5667, 0.4625], ["Sc", 0.6262, 0.7742, 0.4818], ["O", 0.7802, 0.8991, 0.4134], ["O", 0.2043, 0.1135, 0.6334], ["O", 0.8696, 0.2474, 0.2536], ["O", 0.8233, 0.2733, 0.8102], ["O", 0.4825, 0.9564, 0.3668], ["O", 0.6688, 0.9837, 0.4922], ["Sc", 0.2858, 0.9961, 0.3792], ["O", 0.8377, 0.2948, 0.4542], ["Sc", 0.1723, 0.2527, 0.7828], ["O", 0.105, 0.8831, 0.5286], ["O", 0.3098, 0.7279, 0.5248], ["Sc", 0.8151, 0.9855, 0.5642], ["O", 0.4111, 0.7289, 0.3009], ["Sc", 0.2549, 0.5157, 0.7004], ["Sc", 0.64, 0.4875, 0.3046], ["O", 0.8569, 0.8882, 0.7656], ["O", 0.2475, 0.5193, 0.374], ["O", 0.6072, 0.7993, 0.5737], ["Sc", 0.0129, 0.6393, 0.3247], ["O", 0.3704, 0.291, 0.8134], ["Al", 0.8239, 0.7792, 0.332], ["O", 0.1424, 0.0503, 0.4022], ["O", 0.9072, 0.7444, 0.3944], ["O", 0.425, 0.4485, 0.3007], ["O", 0.745, 0.0996, 0.3536], ["O", 0.6402, 0.4312, 0.3876], ["O", 0.1046, 0.6285, 0.8432], ["O", 0.9827, 0.1564, 0.7107], ["Sc", 0.9345, 0.1468, 0.3091], ["Sc", 0.9468, 0.2811, 0.6556], ["Sc", 0.454, 0.5492, 0.3871], ["O", 0.1647, 0.4311, 0.7824], ["O", 0.4807, 0.206, 0.6227], ["Sc", 0.4529, 0.9391, 0.7318], ["O", 0.0582, 0.4954, 0.5088], ["Sc", 0.2881, 0.2525, 0.3245], ["Sc", 0.1657, 0.2197, 0.4575], ["O", 0.4916, 0.1497, 0.4293], ["Sc", 0.2499, 0.5005, 0.2861], ["O", 0.6388, 0.678, 0.3397], ["O", 0.0119, 0.7749, 0.7148], ["O", 0.1412, 0.2826, 0.2841], ["Sc", 0.8497, 0.4034, 0.5257], ["O", 0.7854, 0.3788, 0.6134], ["O", 0.4099, 0.6949, 0.8317], ["Sc", 0.37, 0.2038, 0.6962], ["O", 0.9408, 0.4316, 0.3384], ["Sc", 0.1247, 0.714, 0.4931], ["O", 0.231, 0.3818, 0.5125], ["Al", 0.9112, 0.9505, 0.8398], ["O", 0.4601, 0.462, 0.5999], ["Al", 0.1551, 0.7651, 0.681], ["Al", 0.2783, 0.7276, 0.8123], ["O", 0.9916, 0.1289, 0.8303], ["Sc", 0.4868, 0.3172, 0.4605], ["Sc", 0.6109, 0.4111, 0.6021], ["Sc", 0.6797, 0.2938, 0.7577], ["O", 0.3569, 0.6414, 0.6291], ["O", 0.0195, 0.469, 0.6986], ["O", 0.4716, 0.0213, 0.5516], ["Sc", 0.0346, 0.4246, 0.4164], ["O", 0.4768, 0.1306, 0.7508], ["O", 0.1558, 0.614, 0.2617], ["O", 0.8087, 0.7813, 0.5095], ["O", 0.7423, 0.8919, 0.8701], ["O", 0.7531, 0.2087, 0.7018], ["O", 0.823, 0.164, 0.5877], ["O", 0.3001, 0.9081, 0.6492], ["O", 0.2103, 0.8253, 0.3242], ["Sc", 0.2918, 0.0349, 0.574], ["O", 0.1887, 0.0726, 0.7519], ["O", 0.666, 0.6205, 0.8074], ["O", 0.8474, 0.9366, 0.3007], ["O", 0.5811, 0.3879, 0.7111], ["Al", 0.3038, 0.79, 0.2673], ["Sc", 0.7547, 0.5865, 0.452], ["Sc", 0.9941, 0.4521, 0.7886], ["O", 0.0927, 0.6317, 0.4078], ["O", 0.906, 0.6089, 0.5086], ["Sc", 0.8309, 0.1098, 0.4378], ["Sc", 0.4972, 0.4675, 0.7654], ["O", 0.2844, 0.8714, 0.4438], ["O", 0.8429, 0.6484, 0.2898], ["O", 0.6541, 0.399, 0.5146], ["Sc", 0.922, 0.7569, 0.5763], ["Sc", 0.3185, 0.0791, 0.8168], ["H", 0.73, 0.3089, 0.2556], ["H", 0.3974, 0.0245, 0.2478], ["H", 0.9372, 0.3006, 0.2236], ["H", 0.9063, 0.3647, 0.3048], ["H", 0.1962, 0.0933, 0.9147], ["H", 0.72, 0.9354, 0.9017], ["H", 0.0642, 0.8891, 0.8757], ["H", 0.0802, 0.6674, 0.8759]]}, "definitions": "The barrier for holes is the channel's valence edge less the insulator's, and that for electrons is the insulator's conduction edge less the channel's. By our own rule, the glass's valence edge passes over one filled level for every 20 anions, which in oxides usually puts it 0.2 to 0.7 eV under the highest, and with nitrogen can put it further. Its conduction edge passes over up to as many empty levels that are spread over fewer than ten atoms.", "run_times": ["r²SCAN and HSE06 on the channel in our DFT code, 2 runs (3 to 12 atoms): 8 to 30 s each on 16 vCPUs (AMD EPYC, Intel Xeon).", "melt, quench and vibrations of the glass with PET-MAD, 6 runs (105 atoms): 1,690 to 1,758 s each on 4 vCPUs (AMD EPYC).", "r²SCAN relaxation of the glass in our DFT code, 6 runs (105 atoms): 90 to 302 s each on 16 vCPUs (AMD EPYC, Intel Xeon).", "levels of the glass in our DFT code, once with HSE06 and twice with dielectric-dependent PBE0, 6 runs (105 atoms): 228 to 776 s each on 16 vCPUs (AMD EPYC, Intel Xeon).", "melt and quench of the film with PET-MAD, 16 runs (132 atoms): 1,525 to 1,993 s each on 4 vCPUs (AMD EPYC).", "relaxation of the sheet on the film with PET-MAD and D3, 16 runs (168 atoms): 398 to 735 s each on 4 vCPUs (AMD EPYC).", "r²SCAN+rVV10 relaxation of the stack in our DFT code, 16 runs (168 atoms): 62 to 226 s each on 16 vCPUs (AMD EPYC, Intel Xeon)."]}